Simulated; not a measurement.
{"formula": "Li4NbO4", "space_group": "I4/m", "property": "lattice thermal conductivity", "of": {"temperature_K": 300}, "method": {"name": "harmonic phonons by finite displacements in r²SCAN", "program": "Our DFT code for the forces and phonopy 4.13 for the interpolation, with our own scripts for the force constants and sums", "known_error": "In our tests of r²SCAN, 11 of 136 crystals with a measured structure had an imaginary mode, and in 7 crystals whose lowest mode was at 20i to 73i cm⁻¹, VASP's lay within 9 cm⁻¹ of it."}, "notes": ["The electrons are smeared by 0.15 eV, which weakens any anomaly that comes from the Fermi surface.", "In a metal an imaginary mode can depend on the functional: in our test on a compound without moments, one of about 70i cm⁻¹ in r²SCAN was a real 75 in PBEsol.", "The k-points can move a metal's low modes far: in our tests a denser mesh raised one by half in one metal, and made a large imaginary one real in another.", "Wavevectors q are in the reciprocal axes of the conventional cell."], "caution": "Some of these results are doubtful; see the notes after them.", "values": {"conductivity_W_per_m_K": null}, "structure": {"cell": {"a": 7.634, "c": 3.266}, "sites": [["Li", "8h", 0.1573, 0.3345, 0], ["Nb", "2a", 0, 0, 0], ["O", "8h", 0.0797, 0.7587, 0]], "relaxed_in": "r²SCAN", "starting_structure": "a calculated one from the Alexandria database"}, "ground_state": {"method": "r²SCAN", "program": "our DFT code", "energy_above_hull_meV_per_atom": 106, "magnetic_order": "none"}, "notes_on_the_results": {"notes": ["No conductivity was calculated, since the Boltzmann equation needs every phonon to be real.", "The imaginary modes weren't calculated again with more k-points, although too few can make one where the bands are steep.", "There are imaginary modes at 1 of the 4 wavevectors that were calculated. The lowest calculated mode is 283i cm⁻¹ at q = (1/2, 0, 1/2). It has 93% of its kinetic energy on Nb, and moves the atoms mostly along c. Nb moves furthest. So the crystal, as calculated, would distort at 0 K."]}, "run_times": {"this_property": ["Our DFT code, r²SCAN single point (9 atoms, 640 k-points): 13 s on 4 vCPUs (AMD EPYC).", "Our DFT code, r²SCAN single point, 40 runs: from 7 s (9 atoms, 640 k-points) to 35 s (18 atoms, 320 k-points) on 16 vCPUs, summing to 11 min.", "phonopy, phonon spectrum and thermal properties from given force constants (9 atoms): 2 s on 4 vCPUs (Intel Xeon).", "phonopy, phonon density of states from given force constants (9 atoms): 2 s on 4 vCPUs (Intel Xeon).", "Together these used 3.1 vCPU-hours."]}}